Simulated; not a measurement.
{"formula": "FeCo3", "space_group": "I4/mmm", "property": "magnetic ground state among collinear orders", "method": {"name": "r²SCAN", "program": "dft", "known_error": "On metals of V to Ni other than oxides and halides in our tests, it told rightly whether a magnet has a net moment or is an antiferromagnet in 82 of 96, made strong magnets' net moments 14% too large on average, and gave moments to 13 of 22 that have no magnetic order. Its competing phases and elements may have used one too. Put on one zero, their energies agreed within 0.13 meV per atom in nine of ten, but about one magnetic run in fifty ended in another state."}, "notes": ["The moments are spins alone, and a site's is that within a sphere whose radius is about 0.4 of its atom's shortest bond.", "A label such as Co1 counts that element's sites, in the structure's order.", "Moments that are too large can reverse the polarisation's sign, as they do in iron.", "r²SCAN puts the magnetic metals Cr, Fe and Co too low in energy beside many of their compounds, so one that has been made can seem unstable, most of all where that element is among its competing phases.", "In our tests r²SCAN made most magnetic metals' net moments too large, a few by over half. A weak moment can be several times too large, and even a large one may not be real."], "caution": "Some of these results are doubtful; see the notes after them.", "values": {"magnetic_order": "ferromagnetic", "kind_of_order_is_decided_in_this_method": true, "net_moment_μB_per_formula_unit": 8.13, "magnetisation_T": 2.14, "site_moments_μB": {"Fe": 2.87, "Co1": 1.92, "Co2": 1.89}, "spin_polarisation_at_fermi_level_percent": -57, "list_of_orders": [{"order": "parallel spins", "energy_meV_per_magnetic_atom": 0}, {"order": "spins opposed in half of the Co2–Fe pairs at 2.50 Å, none of the Co2–Co2 pairs at 2.51 Å and all of the Co1–Fe pairs at 3.51 Å", "energy_meV_per_magnetic_atom": 207}, {"order": "spins opposed in 1/4 of the Co2–Fe pairs at 2.50 Å, half of the Co2–Co2 pairs at 2.51 Å and none of the Co1–Fe pairs at 3.51 Å", "energy_meV_per_magnetic_atom": 215}, {"order": "Co opposed to Fe (spins opposed in all of the Co2–Fe pairs at 2.50 Å, none of the Co2–Co2 pairs at 2.51 Å and all of the Co1–Fe pairs at 3.51 Å)", "energy_meV_per_magnetic_atom": 313}]}, "structure": {"cell": {"a": 3.549, "c": 7.016}, "sites": [["Fe", "2a", 0, 0, 0], ["Co", "2b", 0, 0, 0.5], ["Co", "4d", 0, 0.5, 0.25]], "relaxed_in": "r²SCAN", "starting_structure": "a calculated one from the Alexandria database"}, "ground_state": {"method": "r²SCAN", "program": "dft", "energy_above_hull_meV_per_atom": 108}, "notes_on_the_results": {"notes": ["By their coarse meshes of k-points, the list's energies can be several meV off.", "The polarisation is averaged over about 0.1 eV, and is negative since it favours the minority spin.", "Another structure of this formula, one from the Materials Project in space group Pm-3m, lies 11 meV per atom below the crystal.", "This is the lowest state found from 15 collinear starts. The list's distances and energies, per Fe or Co atom, are from rougher runs with fewer k-points, on the structure relaxed from parallel spins. With the two compared states relaxed and with the full k-points, the best other state of this shape lies 185 meV per Fe or Co atom higher. One opposed order ends in a cell of another shape, which differs from this one by a strain of up to 25%, and lies 103 meV per Fe or Co atom above this state. That isn't a coupling of the spins. An order that turns over less often, as with two layers up and two down, lies closer to parallel spins, at +103 meV per Fe or Co atom with the full k-points, but isn't counted as the best other state. The list leaves out further states, from +220 up."]}}